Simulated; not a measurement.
{"formula": "Cu2MnO4", "space_group": "Fdd2", "property": "relaxed structure and formation energy", "method": {"name": "r²SCAN+U (U = 3 eV on Cu and 1.7 eV on Mn)", "program": "dft", "known_error": "On oxides, oxysalts and halides of mono- and divalent Cu in our tests, each left out of the fit of its elements' energies, it missed measured formation enthalpies by 0.02 eV per atom on average. Its competing phases and elements may have used any of our builds. Put on one zero, their energies agreed within 0.13 meV per atom in nine of ten, but about one magnetic run in fifty ended in another state."}, "notes": ["A learned potential took the relaxation's first steps, and DFT finished it. No distortion of lower symmetry was looked for, except any that an order of spins or orbitals brings, so the crystal may be unstable against one.", "The hull is built from a list of measured and predicted phases of these elements, in the same method. Most of those were relaxed by a learned potential and then loosely by DFT, which in a few left the potential's cell as it was.", "The energies of the metals with a U, and of O₂, F₂ and Cl₂, each have a shift that is fitted to measured formation enthalpies.", "A label such as Cu1 counts that element's sites, in the structure's order.", "The formation energy is relative to Cu's fitted energy, Mn's fitted energy and O₂'s fitted energy.", "Our list of phases has no other structure of this formula, so none was compared.", "In our tests on ten oxides and oxychlorides of divalent Cu, the gap in r²SCAN with a U missed measured ones by 0.4 eV on average, and was from 1.0 too narrow to 0.4 too wide.", "r²SCAN+U can choose the wrong magnetic order, or give one to a crystal that really has none.", "Where Cu is beyond divalent, the gap and the moments can be false: r²SCAN with a U gave both to LaCuO₃, whose films are paramagnetic metals (Wang et al., arXiv:2504.07369, 2025).", "With a U, an order of the d orbitals can distort a crystal far more than it really does."], "caution": "Some of these results are doubtful; see the notes after them.", "values": {"formation_energy_eV_per_atom": -1.041, "energy_above_hull_meV_per_atom": 210, "band_gap_eV": 0.23, "gap_is_direct": false, "least_direct_gap_eV": 0.79, "density_g_per_cm3": 5.26, "volume_Å3_per_atom": 11.09, "magnetic_order": "antiferromagnetic", "kind_of_order_is_decided_in_this_method": false, "net_moment_μB_per_formula_unit": 0.0, "dimensions_of_bonding": 3, "is_polar": true, "nearest_neighbours_Å": {"Cu–O": 1.83, "Mn–O": 1.89}, "neighbours": {"Cu1": "4 O (2 at 1.90 and 2 at 1.93 Å) and 3 Cu (2 at 2.74 and 1 at 2.75 Å) [CuO₄ square, angles 84 to 96°]", "Cu2": "4 O (2 at 1.83 and 2 at 1.85 Å) and 3 Cu (2 at 2.74 and 1 at 2.75 Å) [CuO₄ square]", "Mn": "4 O (2 at 1.89 and 2 at 1.91 Å) [MnO₄, with angles of 88, 90, 96 and 155°]", "O1": "2 Cu at 1.85 and 1.93 Å and 1 Mn at 1.91 Å", "O2": "2 Cu at 1.83 and 1.90 Å and 1 Mn at 1.89 Å"}, "shortest_distances_of_other_pairs_Å": {"Cu–Mn": 3.07, "Mn–Mn": 3.9}, "lowest_mixture_of_other_formulas": [{"formula": "CuO", "space_group": "C2/c", "share_of_atoms": 0.571, "formation_energy_eV_per_atom": -0.813, "structure_is_from": "the Materials Project"}, {"formula": "MnO2", "space_group": "P4_2/mnm", "share_of_atoms": 0.429, "formation_energy_eV_per_atom": -1.836, "structure_is_from": "the Materials Project"}], "energy_above_that_mixture_meV_per_atom": 210}, "structure": {"cell": {"a": 6.186, "b": 9.068, "c": 11.071}, "sites": [["Cu", "8a", 0, 0, 0], ["Cu", "8a", 0, 0, 0.2487], ["Mn", "8a", 0, 0, 0.6227], ["O", "16b", 0.0428, 0.2113, 0.996], ["O", "16b", 0.0475, 0.3003, 0.7517]], "relaxed_in": "r²SCAN+U (U = 3 eV on Cu and 1.7 eV on Mn)", "before_relaxation": {"source": "a calculated one from the Open Quantum Materials Database", "space_group": "Fddd", "origin_choice": 2, "cell": {"a": 6.198, "b": 8.915, "c": 10.947}, "sites": [["Cu", "16g", 0.125, 0.125, 0.5001], ["Mn", "8a", 0.125, 0.125, 0.125], ["O", "32h", 0.0796, 0.3336, 0.5015]]}}, "notes_on_the_results": {"notes": ["As its structure relaxed, its spins took another pattern, or gathered on other atoms, than in any order that was first compared. In most such crystals with a gap, another of our runs found a state with parallel spins that lay nearly as low, or lower. So its lead over parallel spins may not measure their coupling, and the kind of order isn't decided.", "The crystal's relaxation began in space group Fddd with 14 atoms in the primitive cell, and didn't keep that symmetry.", "Through its 4 O, each Cu shares edges with 2 Cu, and corners with 4 Mn. Through its 4 O, Mn shares corners with 8 Cu.", "Against the structure on which the magnetic orders were first compared, the lowest one's relaxation shifts atoms by up to 0.07 Å.", "Occupations of the d shells' natural orbitals, out of 1 for each spin, with U = 3 eV on Cu and 1.7 eV on Mn: Cu2, majority 1.00, 0.99 × 2, 0.98, 0.68 and minority 1.00, 0.99 × 2, 0.98, 0.60; Cu1, majority 1.00 × 3, 0.98, 0.97 and minority 1.00 × 2, 0.99, 0.97, 0.39; Mn, majority 0.99, 0.98 × 2, 0.97, 0.49 and minority 0.26, 0.11, 0.09, 0.08, 0.07.", "The electrons with a U may settle in several states, and this is the lowest that a search found in this cell. The orbitals with a U have less symmetry than the starting structure, and the atoms were free to follow.", "The band gap is indirect, from a point near k = (0.37, 0.28, 1) to the zone-boundary point k = (0, 1, 0). The least direct gap lies at a point near k = (0.6, 0.18, 0.01). Here k is in the reciprocal axes of the conventional cell."]}, "run_times": {"relaxation_and_ground_state": ["The learned potential PET-OMat, first guess at the structure, which DFT may not use (14 atoms): 9 s on 4 vCPUs (AMD EPYC).", "r²SCAN+U single point, 15 runs (14 atoms, spin-polarised): from 14 s (32 k-points, light settings) to 48 s (189 k-points, light settings) on 4 vCPUs (AMD EPYC), summing to 6.5 min.", "r²SCAN+U single point, 10 runs (spin-polarised): from 15 s (28 atoms, 96 k-points, light settings) to 47 s (56 atoms, 54 k-points, light settings) on 16 vCPUs (AMD EPYC), summing to 3.7 min.", "r²SCAN+U search for the lowest filling of the orbitals, 3 runs (14 atoms, 3×3×3 k-mesh, spin-polarised, light settings): 20 s to 2.1 min each on 4 vCPUs (AMD EPYC), summing to 4.2 min.", "r²SCAN+U relaxation, 6 runs (spin-polarised): from 24 s (14 atoms, 288 k-points, 6 steps) to 6.5 min (56 atoms, 72 k-points, 16 steps) on 16 vCPUs (AMD EPYC), summing to 11 min.", "r²SCAN+U single point with band energies, 3 runs (14 atoms, 256 k-points, spin-polarised): from 24 s (bands at 30 k-points) to 31 s (bands at 232 k-points) on 16 vCPUs (AMD EPYC), summing to 80 s.", "Together these used 5.0 vCPU-hours."]}}